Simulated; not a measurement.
{"formula": "Cu3PO4", "space_group": "P-43m", "property": "optical response and colour of a metal", "method": {"name": "r²SCAN", "program": "dft", "known_error": "In our tests on 21 metals, its reflectance near 633 nm missed the measured one by 4 percentage points in the median, but by 19 to 28 in copper, TiN and AuAl₂, and in an earlier test by 38 in VN."}, "notes": ["The spectrum is that of independent particles, without local fields or spin–orbit coupling. The free electrons' damping isn't calculated, but taken as 0.1 eV. The transitions between bands are smeared by 0.1 eV, and their lifetimes, which would smooth peaks and dips, are left out.", "A reflectance is a flat surface's at normal incidence, and the colour is that of its mirror reflection in daylight. They and ε are means over polarisations. The film is free-standing and has that mean ε, and the sunlight is AM1.5G. The sphere is far smaller than the wavelength, and a value for a range is a mean over photon energy.", "r²SCAN puts the filled d bands of Cu too high, so any transitions from them begin too low, in a true metal by some tenths of an eV. Correlation, which makes the electrons of a narrow d band heavier, is left out, so the real plasma energies are probably lower.", "The remaining notes are on the crystal's structure and ground state.", "r²SCAN binds monovalent Cu in oxides too weakly against divalent Cu and the metal, by about 0.1 eV for each Cu atom in our test against measurement. So it makes Cu₂O unstable against CuO and Cu, though the real one is stable.", "r²SCAN puts Cu's and Ag's filled d levels too high, so such a compound's gap is typically 0.8 to 1.5 eV too narrow, and can close."], "caution": "Some of these results are doubtful; see the notes after them.", "values": {"unscreened_plasma_energy_of_free_electrons_eV": null, "lowest_plasmon_eV": null, "interband_onset_eV": 0.67, "reflectance_percent": {"450 nm": 14, "550 nm": 15, "633 nm": 14, "650 nm": 14}, "permittivity_at_633_nm": {"ε1": 4.5, "ε2": 1.1}, "interband_ε2": {"0.5 eV": 0.17, "0.75 eV": 1.2, "1 eV": 1.2, "1.25 eV": 1.1, "1.5 eV": 1.1, "2 eV": 1.1, "3 eV": 1.7, "5 eV": 2.1}, "colour_CIELAB": {"L*": 45, "a*": -1, "b*": 0, "C*": 1}, "sunlight_absorbed_by_an_opaque_piece_percent": 86, "daylight_through_a_10_nm_film_percent": 83, "absorption_of_a_small_sphere_in_water_um2_per_um3": {"400 to 700 nm": 5.6, "700 to 1350 nm": 2.7}, "mean_interband_ε2_from_800_to_2500_nm": 1.0}, "structure": {"cell": {"a": 4.471}, "sites": [["Cu", "3c", 0, 0.5, 0.5], ["P", "1a", 0, 0, 0], ["O", "4e", 0.1997, 0.1997, 0.1997]], "relaxed_in": "r²SCAN", "starting_structure": "a calculated one from the Open Quantum Materials Database"}, "ground_state": {"method": "r²SCAN", "program": "dft", "energy_above_hull_meV_per_atom": 172, "magnetic_order": "none"}, "notes_on_the_results": {"notes": ["In this method it is a semimetal, whose few free carriers depend on how the Fermi level is smeared. Their plasma energy comes out about 1.0 eV, which is too rough to count as a value, and the plasmon gets none either.", "Up to 8 eV, the mean ε₂ of the transitions between bands has local peaks of 3.3 at 3.3 eV, 2.2 at 5.0 eV, 3.3 at 6.3 eV and 2.7 at 7.3 eV. It first reaches 1 at 0.67 eV.", "Between 0.5 and 5 eV, a small sphere of it in water absorbs with its most prominent peak at 3.36 eV, where its cross-section for each volume is 21 μm² per μm³ and ε is 2.8 + 2.9i. The sphere's plasmon needs ε₁ near −3.5 and a small ε₂."]}, "run_times": {"this_property": ["r²SCAN single point with independent-particle optics (8 atoms, 686 k-points, 30 empty bands): 2.6 min on 4 vCPUs (AMD EPYC)."]}}